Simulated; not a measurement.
{"formula": "Cs3Rb2NaBr6", "space_group": "C2/m", "property": "refractive index and optical absorption", "method": {"name": "r²SCAN+rVV10 by independent particles, moved to HSE06's gap, without excitons, local fields, phonons or spin–orbit coupling", "program": "dft", "known_error": "In our tests on 54 crystals with direct gaps over 1.2 eV, it missed the refractive index measured below the gap by 3% on average, while Abbe numbers were about a quarter too high, and absorption near the edge was often only half the measured."}, "notes": ["The onsets rest on HSE06's gap, which is too narrow in such halides, and leave out excitons, which lower a real edge and so take back part of that error. In our tests on five, that gap lay from 1.5 eV under the measured edge of absorption to 0.3 above it.", "The remaining notes are on the crystal's structure and ground state.", "The gap of a halide in r²SCAN+rVV10 is typically 25 to 35% too narrow, by our tests."], "caution": "Some of these results are doubtful; see the notes after them.", "structure": {"cell": {"a": 8.39, "b": 14.461, "c": 8.504, "beta": 109.2}, "sites": [["Cs", "2a", 0, 0, 0], ["Cs", "4g", 0, 0.3252, 0], ["Rb", "4h", 0, 0.1645, 0.5], ["Na", "2d", 0, 0.5, 0.5], ["Br", "4i", 0.2663, 0, 0.7285], ["Br", "8j", 0.226, 0.3456, 0.7173]], "relaxed_in": "r²SCAN+rVV10", "starting_structure": "a calculated one from the Alexandria database"}, "values": {"refractive_index_at_long_wavelengths": 1.63, "electronic_permittivity": 2.66, "refractive_index_at_589_nm": 1.66, "birefringence_at_long_wavelengths": 0.004, "birefringence_at_589_nm": 0.004, "abbe_number": 37, "onset_of_direct_absorption_at_1_per_μm_eV": 5.41, "onset_above_band_gap_eV": 0.03, "onset_of_direct_absorption_at_10_per_μm_eV": 6.17, "direct_absorption_at_589_nm_per_μm": 0, "efficiency_of_an_ideal_solar_cell_0.5_μm_thick_by_direct_absorption_percent": 0.0}, "ground_state": {"method": "r²SCAN+rVV10", "program": "dft", "energy_above_hull_meV_per_atom": 49, "magnetic_order": "none"}, "notes_on_the_results": {"notes": ["Every transition is moved up by 0.67 eV, which makes the least direct gap 5.38 eV, as in HSE06. That is also its band gap.", "The transition across r²SCAN+rVV10's least direct gap, at Γ, is allowed: its Kane energy 2|p|²/m is 6.50 eV, as a mean over polarisations. That is summed over the 3 transitions within about 0.03 eV of the lowest.", "The polarisations' onsets lie close together: their spread, from where one reaches 1 per μm to where all do, is 0.03 eV.", "Up to 12 eV, the mean ε₂, smoothed by 0.1 eV, has peaks of 3.4 at 8.2 eV and 3.8 at 9.8 eV.", "Spin–orbit coupling, which is left out, narrows the least direct gap by 0.17 eV, and may move the onsets by as much."]}, "run_times": {"this_property": ["HSE06 single point with band energies (12 atoms, 18 k-points, bands at 4 k-points): 23 s on 16 vCPUs (Intel Xeon).", "r²SCAN+rVV10 single point with independent-particle optics (12 atoms, 32 k-points, 16-point k-mesh for the optics, 130 bands, k·p interpolation between the k-points): 1.7 min on 4 vCPUs (Intel Xeon).", "r²SCAN+rVV10 single point with independent-particle optics (12 atoms, 32 k-points, 1 k-point for the optics, 43 empty bands): 40 s on 4 vCPUs (Intel Xeon).", "Together these used 16 vCPU-minutes."]}}